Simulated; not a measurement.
{"formula": "BaSnP2Se8", "space_group": "P-3", "property": "phonon spectrum", "method": {"name": "harmonic phonons by finite displacements in r²SCAN+rVV10", "program": "The DFT code for the forces and phonopy 4.13 for the interpolation, with our own scripts for the force constants and sums", "known_error": "In our tests of r²SCAN on insulators without moments, the highest optical frequency at Γ, without any longitudinal shift, was typically 1.3% from the measured one (91 crystals) and the entropy at 298 K 1.2% (62), with nine in ten within about 6 and 4%, but one soft polar mode was 30% too low."}, "notes": ["The force constants are from frozen waves at 4 distinct wavevectors, on a superlattice that is at least 12 Å across.", "The LO–TO splitting is from Born charges and ε∞ found by perturbation theory with r²SCAN.", "The sums over the modes are given whether or not the crystal survives to each temperature, and leave out anharmonicity and thermal expansion.", "An instability between the calculated wavevectors could be missed, as could a weak one to a uniform strain.", "The Debye temperature is that of a Debye spectrum with the same mean frequency, and can lie far from the usual one, which rests on the sound waves.", "The dispersion's lines are in the reciprocal axes of the conventional cell, and run from Γ up to the wave that doubles the primitive cell. A point with * is interpolated, which is least sure for the lowest branches, and can make a real mode imaginary. At ζ = 0 the longitudinal modes have their shift for that direction.", "The values leave out spin–orbit coupling."], "caution": "The crystal's structure or ground state is in some doubt; see the notes after the results.", "values": {"has_imaginary_modes": false, "highest_frequency_cm-1": 463, "optical_frequencies_at_gamma_cm-1": [29, 29, 56, 56, 57, 57, 58, 70, 74, 80, 80, 98, 98, 114, 115, 115, 118, 118, 141, 147, 171, 171, 182, 191, 191, 219, 225, 380, 380, 389, 389, 446, 463], "frequencies_at_zone_boundary_cm-1": {"A": [29, 29, 31, 31, 52, 55, 55, 56, 59, 59, 65, 69, 69, 83, 102, 102, 110, 110, 110, 124, 124, 138, 148, 173, 173, 189, 189, 191, 221, 228, 380, 380, 387, 387, 457, 463], "M": [37, 42, 47, 50, 54, 54, 60, 62, 62, 67, 69, 71, 79, 86, 91, 104, 106, 109, 116, 120, 125, 127, 155, 163, 175, 177, 187, 196, 223, 224, 385, 395, 403, 411, 446, 451], "L": [38, 42, 45, 48, 50, 56, 57, 62, 64, 67, 70, 75, 77, 81, 93, 96, 106, 118, 118, 122, 122, 129, 151, 165, 172, 177, 186, 197, 223, 223, 385, 394, 407, 412, 447, 451]}, "dispersion_cm-1": {"(ζ, 0, 0)": {"ζ = 0": [0, 0, 0, 29, 31, 56, 57, 57, 57, 58, 70, 74, 80, 91, 98, 98, 114, 115, 115, 118, 125, 141, 147, 171, 171, 182, 191, 200, 219, 225, 380, 380, 389, 404, 446, 463], "ζ = 1/4*": [27, 34, 38, 41, 47, 55, 57, 58, 64, 67, 72, 73, 78, 79, 97, 101, 111, 112, 116, 118, 122, 137, 152, 163, 167, 186, 190, 196, 221, 225, 383, 390, 395, 407, 445, 458], "ζ = 1/2": [37, 42, 47, 50, 54, 54, 60, 62, 62, 67, 69, 71, 79, 86, 91, 104, 106, 109, 116, 120, 125, 127, 155, 163, 175, 177, 187, 196, 223, 224, 385, 395, 403, 411, 446, 451]}, "(ζ, ζ, 0)": {"ζ = 0": [0, 0, 0, 29, 31, 56, 57, 57, 57, 58, 70, 74, 80, 91, 98, 98, 114, 115, 115, 118, 125, 141, 147, 171, 171, 182, 191, 200, 219, 225, 380, 380, 389, 404, 446, 463], "ζ = 1/3*": [33, 47, 47, 49, 52, 52, 61, 61, 62, 68, 71, 71, 77, 88, 88, 97, 102, 115, 115, 118, 132, 132, 157, 157, 173, 182, 182, 198, 223, 223, 394, 398, 398, 410, 448, 448], "ζ = 1/2": [37, 42, 47, 50, 54, 54, 60, 62, 62, 67, 69, 71, 79, 86, 91, 104, 106, 109, 116, 120, 125, 127, 155, 163, 175, 177, 187, 196, 223, 224, 385, 395, 403, 411, 446, 451]}, "(0, 0, ζ)": {"ζ = 0": [0, 0, 0, 29, 29, 56, 56, 57, 57, 60, 74, 80, 80, 80, 98, 98, 114, 115, 115, 118, 118, 141, 148, 171, 171, 190, 191, 191, 219, 229, 380, 380, 389, 389, 457, 463], "ζ = 1/4*": [17, 17, 30, 33, 33, 53, 53, 60, 60, 62, 68, 74, 74, 82, 100, 100, 112, 112, 112, 122, 122, 139, 148, 172, 172, 190, 190, 191, 220, 228, 380, 380, 388, 388, 457, 463], "ζ = 1/2": [29, 29, 31, 31, 52, 55, 55, 56, 59, 59, 65, 69, 69, 83, 102, 102, 110, 110, 110, 124, 124, 138, 148, 173, 173, 189, 189, 191, 221, 228, 380, 380, 387, 387, 457, 463]}}, "density_of_states": {"bin_width_cm-1": 25, "percent_of_modes": [0, 11, 22, 10, 13, 4, 8, 8, 5, 1, 0, 0, 0, 0, 0, 7, 4, 3, 3]}, "mean_frequency_cm-1": 158, "mean_frequency_by_element_cm-1": {"Ba": 58, "Sn": 117, "P": 357, "Se": 127}, "debye_temperature_of_the_mean_frequency_K": 304, "widest_gap_cm-1": 151, "branch_groups": [{"branches": 28, "range_cm-1": [0, 200], "kinetic_energy_percent": {"Se": 75, "Ba": 11, "Sn": 10}}, {"branches": 2, "range_cm-1": [219, 229], "kinetic_energy_percent": {"Se": 96}}, {"branches": 4, "range_cm-1": [380, 414], "kinetic_energy_percent": {"P": 83, "Se": 16}}, {"branches": 2, "range_cm-1": [445, 463], "kinetic_energy_percent": {"P": 79, "Se": 21}}], "zero_point_energy_meV_per_atom": 29.5, "vibrational_free_energy_meV_per_atom": {"50 K": 28, "100 K": 22, "200 K": -4, "298 K": -40, "600 K": -193, "1000 K": -455}, "vibrational_entropy_J_per_K_mol_atoms": {"50 K": 7.4, "100 K": 17.2, "200 K": 30.7, "298 K": 39.7, "600 K": 56.5, "1000 K": 69.0}, "isochoric_heat_capacity_J_per_K_mol_atoms": {"50 K": 10.9, "100 K": 17.1, "200 K": 21.6, "298 K": 23.2, "600 K": 24.5, "1000 K": 24.8}, "isochoric_specific_heat_at_298_K_J_per_g_K": 0.293, "mean_on_site_force_constant_N_per_m": {"Ba": 30, "Sn": 125, "P": 260, "Se": 107}, "rms_displacement_along_one_axis_at_298_K_Å": {"Ba": 0.145, "Sn": 0.109, "P": 0.1, "Se": 0.13}, "rms_displacement_along_one_axis_at_0_K_Å": {"Ba": 0.048, "Sn": 0.041, "P": 0.048, "Se": 0.049}, "rms_displacement_by_axis_at_298_K_Å": {"Ba": {"c": 0.132, "perpendicular to c": 0.15}, "Sn": {"c": 0.108, "perpendicular to c": 0.109}, "P": {"c": 0.106, "perpendicular to c": 0.096}, "Se": {"c": 0.139, "perpendicular to c": 0.125}}}, "structure": {"cell": {"a": 6.276, "c": 9.276}, "sites": [["Ba", "1a", 0, 0, 0], ["Sn", "1b", 0, 0, 0.5], ["P", "2d", "1/3", "2/3", 0.252], ["Se", "2d", "1/3", "2/3", 0.0204], ["Se", "6g", 0.0174, 0.3478, 0.6835]], "relaxed_in": "r²SCAN+rVV10", "starting_structure": "a calculated one from the Alexandria database"}, "ground_state": {"method": "r²SCAN+rVV10", "program": "dft", "energy_above_hull_meV_per_atom": 84, "magnetic_order": "none"}, "notes_on_the_results": {"notes": ["The optical frequencies at Γ are without the shift of the longitudinal modes, which takes none above the highest.", "The zone's boundary is listed only where a wave doubles the cell. The softest mode there has 58% of its kinetic energy on Se and 39% on Ba, and moves the atoms mostly perpendicular to c. Ba moves furthest.", "The remaining notes are on the crystal's structure and ground state.", "In r²SCAN+rVV10, a gap as narrow as this crystal's is often half the real one, or less."]}, "run_times": {"this_property": ["r²SCAN+rVV10 single point, 60 runs: from 11 s (12 atoms, 192 k-points) to 2.2 min (24 atoms, 96 k-points) on 16 vCPUs, summing to 57 min.", "r²SCAN DFPT permittivity and Born charges with their ground state (12 atoms, 150 k-points, further k-points of its own for the field's response): 82 s on 16 vCPUs (AMD EPYC).", "phonopy, phonon spectrum and thermal properties from given force constants (12 atoms): 8 s on 4 vCPUs (Intel Xeon).", "phonopy, phonon density of states from given force constants (12 atoms): 4 s on 4 vCPUs (Intel Xeon).", "phonopy, phonon dispersion from given force constants (12 atoms): 1 s on 4 vCPUs (Intel Xeon).", "Together these used 16 vCPU-hours."]}}